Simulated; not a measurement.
{"formula": "AgSn2TeSe2", "space_group": "Cmc2_1", "property": "electric field gradients and quadrupole couplings", "method": {"name": "r²SCAN+rVV10", "program": "dft", "known_error": "In our tests on 74 crystals, 83 quadrupole couplings of various elements lay typically 10% from the measured ones, and within 25% four times in five, though small ones can be far off."}, "notes": ["The gradients are for atoms at rest. Vzz is the tensor's principal value of largest size.", "Spin–orbit coupling is left out, which can move the gradients at and beside Sn and Te. In our tests it moved some heavy elements' by next to nothing, and Bi's in Bi₂Se₃ by over half."], "caution": "Some of these results are doubtful; see the notes after them.", "values": {"sites": {"Ag": {"Vzz_1e21_V_per_m2": 8.15, "asymmetry": 0.02, "Vzz_axis": "at 85° to its shortest bond (to Se)"}, "Sn": {"Vzz_1e21_V_per_m2": -5.45, "asymmetry": 0.43}, "Te": {"Vzz_1e21_V_per_m2": -21.4, "asymmetry": 0.98}, "Se": {"Vzz_1e21_V_per_m2": -14.8, "asymmetry": 0.45}}}, "structure": {"cell": {"a": 12.301, "b": 6.985, "c": 7.888}, "sites": [["Ag", "4a", 0, 0.2119, 0], ["Sn", "8b", 0.1623, 0.2895, 0.4591], ["Te", "4a", 0, 0.4285, 0.7066], ["Se", "8b", 0.1749, 0.0454, 0.128]], "relaxed_in": "r²SCAN+rVV10", "starting_structure": "a calculated one from the Alexandria database"}, "ground_state": {"method": "r²SCAN+rVV10", "program": "dft", "energy_above_hull_meV_per_atom": 116, "magnetic_order": "none"}, "notes_on_the_results": {"notes": ["Among the atoms of Ag, Vzz lies along 2 different directions.", "By Löwdin's projections, Ag's d orbitals hold 9.89 electrons, and dxy + dx²−y² − (dxz + dyz)/2 − dz² is −0.01, with z along the axis of Vzz. These counts move charge from anions to cations, so they compare only between sites with like neighbours, and to about 0.03 electron. A positive imbalance makes Vzz more positive, but uneven p orbitals, which aren't counted, often outweigh it.", "At Sn, Te and Se, a coarser mesh of k-points may change the gradient by up to a quarter, or by 0.04 × 10²¹ V/m² where it is small.", "Where the asymmetry is near 1, Vzz's sign and axis say little."]}, "run_times": {"this_property": ["r²SCAN+rVV10 single point with electric field gradients, 2 runs (12 atoms): 24 s (300 k-points) and 39 s (576 k-points) on 16 vCPUs (AMD EPYC).", "r²SCAN+rVV10 single point (12 atoms, 300 k-points): 36 s on 16 vCPUs (AMD EPYC).", "Together these used 26 vCPU-minutes."]}}